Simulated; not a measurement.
{"formula": "Tm(HCO2)3", "space_group": "R3m", "property": "electronic permittivity and Born charges", "method": {"name": "HSE06 perturbation theory, with the ions held, on the structure from r²SCAN", "program": "our DFT code", "known_error": "In our tests of HSE06 on 19 crystals without moments, the electronic permittivity was typically 2% from the measured one, and at worst 35% too low, but no tested crystal was molecular or hydrogen-bonded or had 4f in the core."}, "notes": ["The indices and the reflectance, at normal incidence, hold well below the gap and above the vibrations, and the polarisability is by Clausius and Mossotti's relation. A single permittivity is a mean over directions, and the single index and the reflectance follow from the mean electronic permittivity. The principal indices are listed lowest first, and the birefringence is their spread.", "Tensors have x along a and y in the plane of a and b, and a Born tensor is that of the atom at its site's listed position, with a row for each direction of the field. An element's sites are numbered in the structure's order.", "The structure's stability wasn't tested in HSE06.", "The remaining notes are on the crystal's structure and ground state.", "Tm is calculated as trivalent, with its 4f electrons held in the core, so their moment and levels are left out. Its PAW file is pslibrary's, regenerated with an added f projector that was set by agreement with VASP.", "Tm's empty 4f level may really lie below the conduction band, and narrow the gap.", "The gap in r²SCAN is usually too narrow, unless a real 4f level lies inside it."], "structure": {"cell": {"a": 10.248, "c": 3.908}, "sites": [["Tm", "3a", 0, 0, 0], ["H", "9b", 0.1613, 0.8387, 0.4809], ["C", "9b", 0.1794, 0.8206, 0.2134], ["O", "9b", 0.1302, 0.8698, 0.9833], ["O", "9b", 0.2497, 0.7503, 0.159]], "relaxed_in": "r²SCAN", "starting_structure": "a calculated one from the Materials Project"}, "values": {"electronic_permittivity": 2.88, "refractive_index": 1.7, "principal_refractive_indices": [1.686, 1.703, 1.703], "birefringence": 0.017, "reflectance_below_the_gap": 0.067, "electronic_polarisability_Å3_per_formula_unit": 10.9, "electronic_permittivity_tensor": [[2.9, 0, 0], [0, 2.9, 0], [0, 0, 2.84]], "born_charges_e": [{"site": "Tm", "mean": 4.1, "tensor": [[4.25, 0, 0], [0, 4.25, 0], [0, 0, 3.81]]}, {"site": "H", "mean": 0.17, "tensor": [[0.08, 0.05, -0.04], [0.05, 0.14, 0.02], [-0.06, 0.03, 0.28]]}, {"site": "C", "mean": 1.58, "tensor": [[2.45, -1.19, 0.68], [-1.19, 1.08, -0.39], [0.52, -0.3, 1.19]]}, {"site": "O1", "mean": -1.53, "tensor": [[-1.97, 0.76, -0.91], [0.76, -1.1, 0.52], [-0.37, 0.21, -1.52]]}, {"site": "O2", "mean": -1.58, "tensor": [[-2.24, 0.83, 0.25], [0.83, -1.29, -0.15], [-0.19, 0.11, -1.22]]}]}, "ground_state": {"method": "r²SCAN", "program": "our DFT code", "energy_above_hull_meV_per_atom": 132, "magnetic_order_without_4f_moments": "none"}, "run_times": {"this_property": ["Our DFT code, HSE06 single point (13 atoms, 28 k-points): 16 s on 16 vCPUs (Intel Xeon).", "Our DFT code, HSE06 DFPT permittivity and Born charges with their ground state (13 atoms, 28 k-points): 67 s on 32 vCPUs (Intel Xeon).", "Together these used 40 vCPU-minutes."]}}